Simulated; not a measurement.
{"formula": "NaF", "space_group": "Fm-3m", "property": "the thermal expansion, the Grüneisen parameter, and the volume and bulk modulus when warm", "method": {"name": "quasi-harmonic phonons, starting from the crystal as relaxed in r²SCAN", "program": "The DFT code; the learned potential PET-OMAD; the learned potential PET-MAD; the learned potential PET-OMat", "settings": {"functional": "PBEsol", "axes": false}, "run_in": "PBEsol", "by_quantity": ["bulk modulus: PBEsol, Reuss's bound at 300 K, on the crystal relaxed again in that", "Grüneisen parameter, linear thermal expansion: PBEsol, quasi-harmonic to first order, at 300 K, on the crystal relaxed again in that", "heat capacity: PBEsol, quasi-harmonic to first order, at constant pressure, with the electrons' part, if any, at 300 K, on the crystal relaxed again in that"], "in_general": "Phonons at a few wavevectors are calculated with the crystal pulled and pushed, after relaxing it in the chosen functional. Grüneisen's relation gives the expansion, at the volume of 0 K. Further anharmonicity and magnetic disorder are left out. For 50 simple crystals at 300 K, PBEsol and r²SCAN were typically 5–10% off measurement, and one time in ten a quarter off (Adachi, 2009; Corruccini and Gniewek, 1961; others). The DFT code gives the forces and stresses. Our own scripts take the compliance and the phonons by finite differences, and sum over the modes. Learned potentials, on structures that they relaxed, usually guide the choice of wavevectors and swelling.", "caveats": ["Learned potentials only chose its wavevectors and screened its stability.", "Here the full approximation takes each frequency as a straight line in the strain. In our test on seven cubic crystals, a fifth to a third of its rise over the first-order value came from that simplification.", "This first-order formula was chosen here over the full quasi-harmonic one because it matched measured expansions better, and this crystal may have been among those compared."]}, "caution": "Some of these results are doubtful; see the notes after them.", "values": {"mean_linear_thermal_expansion_at_300_K_by_PBEsol_in_10⁻⁶/K": 34.9, "mean_linear_thermal_expansion_from_300_to_1000_K_by_PBEsol_in_10⁻⁶/K": null, "mean_Grüneisen_parameter_at_300_K_by_PBEsol": 1.58, "thermal_pressure_coefficient_at_300_K_by_PBEsol_in_MPa/K": 4.74, "Reuss_bulk_modulus_at_300_K_by_PBEsol_in_GPa": "41.8 (and 48.5 at 0 K without vibrations)", "heat_capacity_at_constant_pressure_at_300_K_by_PBEsol_in_J/(K·mol_of_atoms)": 23.9, "volume_at_300_K_with_vibrations_by_PBEsol_in_Å³_per_atom": "12.86 (and 12.39 without them)", "mean_linear_thermal_expansion_at_300_K_in_the_full_quasi-harmonic_approximation_by_PBEsol_in_10⁻⁶/K": null, "share_of_the_positive_part_of_the_expansion_at_300_K_that_modes_with_a_negative_Grüneisen_parameter_cancel_by_PBEsol_in_%": 0}, "structure": {"cell": {"a": 4.594}, "sites": [["Na", "4a", 0, 0, 0], ["F", "4b", 0.5, 0.5, 0.5]], "relaxed_in": "r²SCAN", "starting_structure": "a measured one from the Crystallography Open Database"}, "notes_on_the_results": {"notes": ["Thermal expansion, quasi-harmonic to first order, in the DFT code with PBEsol, after relaxing the crystal again in that method, to 12.39 Å³ per atom. The phonons are frozen waves at 5 special wavevectors, in supercells of up to 8 atoms, with the crystal pulled and pushed by up to 0.8%. The wavevectors were chosen by the learned potentials PET-OMAD and PET-MAD, which give 36.7 and 32.4 × 10⁻⁶/K for the mean coefficient, on structures that the potentials relaxed and DFT didn't. In our tests such a set typically missed a denser one's mean coefficient by 1%, and one time in ten by 4%.", "At 300 K the mean linear coefficient is 34.9 × 10⁻⁶/K. The mean coefficient is 18.3 at 100 K, 31.2 at 200 K, 36.3 at 400 K and 37.0 at 500 K. By 700 K its mean length has changed by over 1.7%, beyond which this first-order theory isn't trusted. At face value, and if the crystal stays solid, it gives 37.6 at 700 K, 38.0 at 1000 K, 38.1 at 1300 K and an average of 37.2 from 300 to 1000 K, which isn't counted as a result. The modes and the stiffness are kept as at 0 K, so a real crystal's coefficient usually rises further when hot.", "At 300 K the coefficient is the mean Grüneisen parameter, 1.58, times the heat capacity, 3.00 J/(K cm³), over three times the bulk modulus, 45.3 GPa by Reuss's bound, all at the volume that zero-point motion gives at 0 K. The first two multiply to the thermal pressure coefficient, by which the pressure rises at fixed volume: 4.74 MPa/K. The full quasi-harmonic approximation, which lets the crystal soften as it swells, gives 43.0 × 10⁻⁶/K, which differs by over 15%, and so isn't counted as a result. In our test on alkali halides it was, in PBEsol, 30 to 60% above measurement, and in r²SCAN 10 to 25%, while the first-order value was within 10% in both. Here the full approximation takes each frequency as a straight line in the strain. In our test on seven cubic crystals, a fifth to a third of its rise over the first-order value came from that simplification.", "The lowest third of the modes, at 150 cm⁻¹ on average and with 69% of their kinetic energy on Na, have a Grüneisen parameter of 1.22, and add 9.4 × 10⁻⁶/K to the mean coefficient. For the middle third (214 cm⁻¹, 59% on F) those are 1.77 and 13.0, and for the highest (275 cm⁻¹, 59% on F) 1.79 and 12.5. In our test, a finer set of wavevectors typically moved such a parameter by under 0.1, but by up to 0.4, and a frequency by up to 6%. Modes with a negative Grüneisen parameter cancel under 1% of what the rest adds.", "Zero-point motion changes the static crystal's volume by +1.76%, and warming to 300 K by a further +1.99%, which makes 12.86 Å³ per atom. That takes the bulk modulus from the static crystal's 48.5 GPa to 41.8. The heat capacity at 300 K is 22.8 J/(K·mol of atoms) at constant volume, and 23.9 at constant pressure.", "The calculated modes' frequencies follow, in cm⁻¹ at the volume of 0 K, with each one's Grüneisen parameter under an even pressure in brackets. At q = (1/4, 1/4, 1/4), which stands for 12.5% of the zone: 2 × 102 (2.07), 163 (1.15), 2 × 219 (2.42), 370 (1.05). At q = (1/2, 0, 0), which stands for 12.5% of the zone: 2 × 100 (−0.05), 185 (2.52), 2 × 237 (2.53), 335 (0.78). At q = (3/4, 1/4, 1/4), which stands for 37.5% of the zone: 146 (0.89), 188 (1.26), 221 (1.38), 223 (2.54), 244 (2.17), 288 (1.10). At q = (1/2, 1/2, 0), which stands for 25.0% of the zone: 163 (2.55), 164 (0.14), 191 (2.00), 220 (1.77), 245 (2.50), 312 (0.93). At W, which stands for 12.5% of the zone: 198 (1.74), 2 × 207 (0.34), 220 (1.73), 2 × 255 (2.35). Here q is in the reciprocal axes of the conventional cell.", "In DFT the crystal is stable at the wavevectors that were calculated, near the volume that zero-point motion gives it, and hasn't been tested elsewhere. It is stable throughout the zone in the learned potentials PET-OMAD, PET-MAD and PET-OMat, on structures that the potentials relaxed and DFT didn't. Left out are defects, melting and other changes of phase, and any anharmonicity beyond the modes' shift with strain."], "on_the_method": {"caveats": ["The wavevectors were chosen by the learned potentials PET-OMAD and PET-MAD, which give 36.7 and 32.4 × 10⁻⁶/K for the mean coefficient, on structures that the potentials relaxed and DFT didn't. In our tests such a set typically missed a denser one's mean coefficient by 1%, and one time in ten by 4%.", "The full quasi-harmonic approximation, which lets the crystal soften as it swells and here, as a simplification, takes each frequency as a straight line in the strain, gives 43.0 × 10⁻⁶/K, which differs by over 15%, and so isn't counted as a result. In our test on alkali halides it was, in PBEsol, 30 to 60% above measurement, and in r²SCAN 10 to 25%, while the first-order value was within 10% in both.", "For the middle third (214 cm⁻¹, 59% on F) those are 1.77 and 13.0, and for the highest (275 cm⁻¹, 59% on F) 1.79 and 12.5. In our test, a finer set of wavevectors typically moved such a parameter by under 0.1, but by up to 0.4, and a frequency by up to 6%."]}}, "run_times": {"this_calculation": ["PBEsol single point, 20 runs: from 1 s (2 atoms, 7×7×7 k-mesh) to 10 s (8 atoms, 96 k-points) on 4 vCPUs (Intel Xeon), summing to 73 s.", "PBEsol relaxation (2 atoms, 7×7×7 k-mesh, 4 steps): 1 s on 4 vCPUs (Intel Xeon).", "The learned potential PET-OMAD, relaxation, and quasi-harmonic phonons in supercells (2-atom unit cell): 26 s on 4 vCPUs (AMD EPYC).", "The learned potential PET-MAD, relaxation, and quasi-harmonic phonons in supercells (2-atom unit cell): 21 s on 4 vCPUs (AMD EPYC).", "The learned potential PET-OMat, relaxation, and quasi-harmonic phonons in supercells (2-atom unit cell): 25 s on 4 vCPUs (AMD EPYC).", "Together these used 9.7 vCPU-minutes."]}}